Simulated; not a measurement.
{"formula": "TiMnSb", "space_group": "Pnma", "property": "magnetic ordering temperature, exchange couplings and magnons", "method": {"name": "r²SCAN linear response, with a classical Monte Carlo", "program": "The DFT code and UppASD 6.0.2"}, "notes": ["These values belong to the calculated collinear order, which may well not be the real one, and another order would have others.", "The spins are turned slightly, with all the electrons free to relax, and the energy is mapped on E = −Σ J e·e over pairs of unit vectors, so a positive J favours parallel spins.", "The Curie–Weiss temperature is much rougher than an ordering temperature, and can have the wrong sign where couplings compete.", "A coupling's neighbours are the number of such pairs that an atom of its first site has, on average.", "The values leave out spin–orbit coupling.", "The remaining notes are on the crystal's structure and ground state.", "r²SCAN can give a metal moments that are too large, or that the real one lacks, and can choose the wrong order.", "r²SCAN's large moments on Mn made several metals' volumes over 5% too large in our tests."], "caution": "Some of these results are doubtful; see the notes after them.", "structure": {"cell": {"a": 6.859, "b": 3.99, "c": 8.043}, "sites": [["Ti", "4c", 0.0577, 0.25, 0.2185], ["Mn", "4c", 0.1217, 0.25, 0.5701], ["Sb", "4c", 0.2192, 0.25, 0.8908]], "relaxed_in": "r²SCAN", "starting_structure": "a guess, made by putting other elements into a known structure and scaling its cell"}, "values": {"curie_temperature_K": 759, "mean_field_temperature_K": 1130, "curie_weiss_temperature_K": 1130, "model_keeps_the_order": true, "magnon_bandwidth_meV": 434, "mean_spins_with_what_they_induce_μB": {"Mn": 2.02}, "chief_couplings": [{"pair": "Mn–Mn", "distance_Å": 2.84, "neighbours": 2, "J_meV": 46.4}, {"pair": "Mn–Mn", "distance_Å": 3.99, "neighbours": 2, "J_meV": 40.9}, {"pair": "Mn–Mn", "distance_Å": 4.49, "neighbours": 2, "J_meV": 23.2}, {"pair": "Mn–Mn", "distance_Å": 4.82, "neighbours": 4, "J_meV": 11.3}, {"pair": "Mn–Mn", "distance_Å": 5.67, "neighbours": 2, "J_meV": 5.8}, {"pair": "Mn–Mn", "distance_Å": 6.0, "neighbours": 4, "J_meV": 18.4}, {"pair": "Mn–Mn", "distance_Å": 7.39, "neighbours": 2, "J_meV": 6.5}]}, "ground_state": {"method": "r²SCAN", "program": "dft", "energy_above_hull_meV_per_atom": 17, "magnetic_order": "ferrimagnetic"}, "notes_on_the_results": {"notes": ["In this calculation it is a metal. The moment on Ti (1.26 μB) counts as induced, and not as a spin. Induced moments are by Hirshfeld's partitioning.", "All of one atom's couplings add up to: Mn +292 meV. The model fades them out between 12 and 24 Å, and each sum is of the faded ones, though the chief couplings are given whole.", "In the model this order is stable against every small turn, so no spiral, canting or other order lies lower.", "The magnons are from linear spin-wave theory without anisotropy, and the stiffness D of ħω = Dq² is 272 meV Å², the geometric mean of three principal values that run from 42 to 760. That is an exchange stiffness A of 4.0 pJ/m. But the long waves depend too much on distant couplings for that to be given as a value. The higher magnons would be broadened by the electrons' spin flips.", "The response is on a k-mesh of 500 points, with a smearing of 0.1 eV.", "A metal's distant couplings converge slowly. In our test on 142 metals of up to 16 atoms, by the force theorem, a k-mesh 1.5 times as fine, with the couplings faded out by 36 Å, changed the mean-field temperature by a median 1%. It changed those stiffnesses and magnon speeds that we would give as values by a median 3%, and one in ten by over 14%, and it reversed the order's stability against small turns in 9 of the metals.", "The remaining notes are on the crystal's structure and ground state.", "The crystal lies 17 meV per atom above another structure of this formula, one from Alexandria in space group P4/nmm."]}, "run_times": {"this_property": ["r²SCAN single point (12 atoms, 72 k-points, spin-polarised, light settings): 23 s on 4 vCPUs (Intel Xeon).", "r²SCAN single point with exchange couplings (12 atoms, 500 k-points, spin-polarised): 18 min on 16 vCPUs (Intel Xeon).", "UppASD, classical Heisenberg Monte Carlo temperature scan with the model's ground state and spin waves (4 spins and 2,112 couplings per cell, supercells of some thousands of spins): 12 min on 2 vCPUs (AMD EPYC).", "Together these used 5.2 vCPU-hours."]}}